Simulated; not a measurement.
{"formula": "ZrGeSeS3", "space_group": "Cmc2_1", "property": "electric field gradients and quadrupole couplings", "method": {"name": "r²SCAN+rVV10", "program": "dft", "known_error": "In our tests on 74 crystals, 83 quadrupole couplings of various elements lay typically 10% from the measured ones, and within 25% four times in five, though small ones can be far off."}, "notes": ["The gradients are for atoms at rest. Vzz is the tensor's principal value of largest size. A coupling is the size of eQVzz/h, for the isotope's tabulated quadrupole moment Q (Stone, IAEA, INDC(NDS)-0833, 2021). A site's number counts its element's sites in the structure's order."], "caution": "Some of these results are doubtful; see the notes after them.", "structure": {"cell": {"a": 3.624, "b": 14.328, "c": 10.374}, "sites": [["Zr", "4a", 0, 0.1512, 0], ["Ge", "4a", 0, 0.2805, 0.2076], ["Se", "4a", 0, 0.216, 0.4263], ["S", "4a", 0, 0.1177, 0.7422], ["S", "4a", 0, 0.4085, 0.6614], ["S", "4a", 0, 0.4793, 0.4863]], "relaxed_in": "r²SCAN+rVV10", "starting_structure": "a calculated one from the Open Quantum Materials Database"}, "values": {"sites": {"Zr": {"Vzz_1e21_V_per_m2": -2.86, "asymmetry": 0.38, "isotope": "91Zr", "quadrupole_coupling_size_MHz": 12.2, "highest_NQR_line_MHz": 3.55}, "Ge": {"Vzz_1e21_V_per_m2": -13.8, "asymmetry": 0.05, "isotope": "73Ge", "quadrupole_coupling_size_MHz": 65.2, "highest_NQR_line_MHz": 10.9}, "Se": {"Vzz_1e21_V_per_m2": 17.3, "asymmetry": 0.02}, "S1": {"Vzz_1e21_V_per_m2": -9.25, "asymmetry": 0.97, "Vzz_axis": "at 81° to its shortest bond (to Ge)", "isotope": "33S", "quadrupole_coupling_size_MHz": 15.5, "highest_NQR_line_MHz": 8.89}, "S2": {"Vzz_1e21_V_per_m2": 21.2, "asymmetry": 0.09, "Vzz_axis": "towards a neighbouring S", "isotope": "33S", "quadrupole_coupling_size_MHz": 35.5, "highest_NQR_line_MHz": 17.8}, "S3": {"Vzz_1e21_V_per_m2": 23.4, "asymmetry": 0.03, "Vzz_axis": "towards a neighbouring S", "isotope": "33S", "quadrupole_coupling_size_MHz": 39.2, "highest_NQR_line_MHz": 19.6}}}, "ground_state": {"method": "r²SCAN+rVV10", "program": "dft", "energy_above_hull_meV_per_atom": 76, "magnetic_order": "none"}, "notes_on_the_results": {"notes": ["By Löwdin's projections, S1's p orbital along the axis of Vzz holds 1.68 electrons, and the two across it 1.41 each on average; S2's p orbital along the axis of Vzz holds 1.07 electrons, and the two across it 1.60 each on average; S3's p orbital along the axis of Vzz holds 1.04 electrons, and the two across it 1.62 each on average. These counts move charge from anions to cations, so they compare only between sites with like neighbours, and to about 0.03 electron. In our tests such counts followed large changes of a gradient, but not always those of about 10%.", "Where the asymmetry is near 1, Vzz's sign and axis say little.", "The remaining notes are on the crystal's structure and ground state.", "At its size, the gap in r²SCAN+rVV10 is typically 20 to 40% too narrow, by our tests, and can be under half the real one."]}, "run_times": {"this_property": ["r²SCAN+rVV10 single point with electric field gradients (12 atoms, 180 k-points): 38 s on 4 vCPUs (AMD EPYC).", "r²SCAN+rVV10 single point (12 atoms, 180 k-points): 46 s on 4 vCPUs (AMD EPYC).", "Together these used 5.6 vCPU-minutes."]}}